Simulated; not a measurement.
{"formula": "CsBe2SbBr8", "space_group": "R-3", "property": "band gap", "method": {"name": "HSE06, without phonons or spin–orbit coupling, but for the values that name the coupling", "program": "dft", "known_error": "In our tests on 31 oxides and halides of Zn, Cd, Ga, In, Ge, Sn or Sb, HSE06's gap was nearly always narrower than the measured one, by 0.55 eV on average."}, "notes": ["HSE06's band edges were sought on its k-mesh, at points where the ground state's bands lie at or near their edges, and where its own levels pointed to a narrower gap. So a place that symmetry doesn't fix is usually taken from those bands, and is only rough.", "The change that spin–orbit coupling makes to the gap is from HSE06 made self-consistent with it.", "Coordinates of k are in the reciprocal axes of the conventional cell."], "caution": "The crystal's structure or ground state is in some doubt; see the notes after the results.", "values": {"band_gap_eV": 3.51, "gap_type": "indirect", "valence_top_at": "near k = (0.06, 0.29, 0.7)", "conduction_bottom_at": "zone-boundary point k = (0.5, 0, 0.5)", "least_direct_gap_eV": 3.61, "least_direct_gap_at": "zone-boundary point k = (0, 0.5, 1)", "band_gap_with_spin_orbit_eV": 3.21, "least_direct_gap_with_spin_orbit_eV": 3.27}, "structure": {"cell": {"a": 6.545, "c": 28.805}, "sites": [["Cs", "3a", 0, 0, 0], ["Be", "6c", 0, 0, 0.2502], ["Sb", "3b", 0, 0, 0.5], ["Br", "6c", 0, 0, 0.3229], ["Br", "18f", 0.0131, 0.3269, 0.776]], "relaxed_in": "r²SCAN+rVV10", "starting_structure": "a calculated one from the Alexandria database"}, "ground_state": {"method": "r²SCAN+rVV10", "program": "dft", "energy_above_hull_meV_per_atom": 40, "band_gap_eV": 2.97, "band_gap_with_spin_orbit_eV": 2.67, "magnetic_order": "none"}, "notes_on_the_results": {"notes": ["The remaining notes are on the crystal's structure and ground state.", "The crystal's relaxation moved far from the starting structure."]}, "run_times": {"this_property": ["HSE06 single point with band energies, 2 runs (12 atoms): 16 s (16 k-points, bands at 3 k-points) and 18 s (32 k-points, bands at 1 k-point) on 16 vCPUs (Intel Xeon).", "HSE06+SOC single point with band energies (12 atoms, 16 k-points, bands at 3 k-points): 2.9 min on 16 vCPUs (Intel Xeon).", "Together these used 56 vCPU-minutes."]}}